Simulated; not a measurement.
{"formula": "SrCaCu2H6", "space_group": "C2/c", "property": "relaxed structure and formation energy", "method": {"name": "r²SCAN", "program": "dft", "known_error": "On compounds other than oxides and halides in our tests, it missed measured formation enthalpies by 0.06 eV per atom and volumes by 1.6% on average. Its competing phases and elements may have used any of our builds. Put on one zero, their energies agreed within 0.13 meV per atom in nine of ten, but about one magnetic run in fifty ended in another state."}, "notes": ["A learned potential took the relaxation's first steps, and DFT finished it. No distortion of lower symmetry was looked for, except any that an order of spins or orbitals brings, so the crystal may be unstable against one.", "The hull is built from a list of measured and predicted phases of these elements, in the same method. Most of those were relaxed by a learned potential and then loosely by DFT, which in a few left the potential's cell as it was.", "In our tests the cohesive energies of 22 transition metals missed by 0.4 eV per atom on average, and a compound carries its elements' errors in proportion.", "The formation energy leaves out zero-point energy, which matters with so much hydrogen.", "A label such as H1 counts that element's sites, in the structure's order.", "The formation energy is relative to fcc Sr (ferromagnetic in r²SCAN, unlike the real metal; the moments lower that metal by about 8 meV per Sr atom), fcc Ca, fcc Cu and H₂ molecules.", "Our list of phases has no other structure of this formula, so none was compared.", "The gap in r²SCAN is typically 20 to 30% too narrow, by our tests."], "structure": {"cell": {"a": 8.829, "b": 9.783, "c": 5.801, "beta": 105.58}, "sites": [["Sr", "4e", 0, 0.1645, 0.25], ["Ca", "4e", 0, 0.5993, 0.25], ["Cu", "8f", 0.2255, 0.0926, 0.7867], ["H", "8f", 0.0868, 0.3934, 0.139], ["H", "8f", 0.1465, 0.2302, 0.6654], ["H", "8f", 0.1851, 0.0183, 0.0323]], "relaxed_in": "r²SCAN", "before_relaxation": {"source": "a calculated one from the Alexandria database", "space_group": "C2/c", "cell": {"a": 8.813, "b": 9.829, "c": 5.857, "beta": 105.67}, "sites": [["Sr", "4e", 0, 0.1657, 0.25], ["Ca", "4e", 0, 0.5983, 0.25], ["Cu", "8f", 0.2225, 0.0946, 0.7875], ["H", "8f", 0.0861, 0.3933, 0.1372], ["H", "8f", 0.1475, 0.2334, 0.6612], ["H", "8f", 0.1836, 0.0177, 0.0319]]}}, "values": {"formation_energy_eV_per_atom": -0.363, "energy_above_hull_meV_per_atom": 62, "cohesive_energy_eV_per_atom": 2.93, "band_gap_eV": 1.13, "gap_is_direct": false, "least_direct_gap_eV": 1.28, "density_g_per_cm3": 3.59, "volume_Å3_per_atom": 12.07, "magnetic_order": "none", "dimensions_of_bonding": 3, "is_polar": false, "nearest_neighbours_Å": {"Cu–H": 1.59, "Ca–H": 2.18, "Sr–H": 2.49}, "neighbours": {"Sr": "8 H at 2.49 to 2.72 Å", "Ca": "8 H (6 at 2.18 to 2.31 and 2 at 2.84 Å)", "Cu": "4 H at 1.59 to 1.79 Å [CuH₄ tetrahedron, uneven bonds, angles 100 to 124°]", "H1": "1 Cu at 1.60 Å, 2 Ca at 2.18 and 2.31 Å and 1 Sr at 2.51 Å", "H2": "1 Cu at 1.59 Å, 1 Ca at 2.24 Å and 1 Sr at 2.49 Å", "H3": "2 Cu at 1.72 and 1.79 Å (154° apart), 2 Sr at 2.67 and 2.72 Å and 1 Ca at 2.84 Å"}, "shortest_distances_of_other_pairs_Å": {"Ca–Cu": 3.1, "Sr–Cu": 3.18, "Cu–Cu": 3.42, "Ca–Ca": 3.49, "Sr–Ca": 3.71}, "lowest_mixture_of_other_formulas": [{"formula": "SrCu2H4", "space_group": "P6_322", "share_of_atoms": 0.7, "formation_energy_eV_per_atom": -0.319, "structure_is_from": "our own calculations"}, {"formula": "CaH2", "space_group": "Pnma", "share_of_atoms": 0.3, "formation_energy_eV_per_atom": -0.673, "structure_is_from": "the Materials Project"}], "energy_above_that_mixture_meV_per_atom": 62}, "notes_on_the_results": {"notes": ["Through its 8 H, Sr shares edges with 2 Sr, 3 Ca and 4 Cu, and corners with 4 Ca and 4 Cu. Through its 8 H, Ca shares edges with 3 Sr, 2 Ca and 4 Cu, and corners with 4 Sr and 2 Cu. Through its 4 H, Cu shares edges with 2 Sr and 2 Ca, and corners with 2 Sr, 1 Ca and 2 Cu (Cu–H–Cu 154°).", "No moments survive from a start with parallel spins.", "The band gap is indirect, from Γ to the zone-boundary point k = (0, 1, 0). The least direct gap lies at the zone-boundary point k = (0, 1, 0). Here k is in the reciprocal axes of the conventional cell."]}, "run_times": {"relaxation_and_ground_state": ["The learned potential PET-MAD, first guess at the structure, which DFT may not use (20 atoms): 14 s on 4 vCPUs (AMD EPYC).", "r²SCAN single point (20 atoms, 40 k-points, spin-polarised): 25 s on 4 vCPUs (Intel Xeon).", "r²SCAN single point (20 atoms, 196 k-points): 11 s on 16 vCPUs (Intel Xeon).", "r²SCAN relaxation (20 atoms, 80 k-points, 7 steps): 14 s on 16 vCPUs (Intel Xeon).", "r²SCAN single point with band energies (20 atoms, 40 k-points, bands at 90 k-points): 10 s on 16 vCPUs (Intel Xeon).", "r²SCAN single point with band energies (20 atoms, 40 k-points, bands at 10 k-points): 12 s on 4 vCPUs (Intel Xeon).", "Together these used 13 vCPU-minutes."]}}